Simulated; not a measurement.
{"formula": "Ni6SnSi", "space_group": "P4/mmm", "property": "band gap", "method": {"name": "HSE06, without phonons or spin–orbit coupling", "program": "dft", "known_error": "In our tests HSE06 closed several narrow gaps, of up to 0.3 eV, and an optical one of 0.75 eV. A zero can also be false where the real crystal has a lower symmetry."}, "caution": "Some of these results are doubtful; see the notes after them.", "structure": {"cell": {"a": 3.595, "c": 7.105}, "sites": [["Ni", "1a", 0, 0, 0], ["Ni", "1b", 0, 0, 0.5], ["Ni", "4i", 0, 0.5, 0.2704], ["Sn", "1c", 0.5, 0.5, 0], ["Si", "1d", 0.5, 0.5, 0.5]], "relaxed_in": "r²SCAN", "starting_structure": "a calculated one, made by putting other elements into a structure from the Materials Project or the Crystallography Open Database and relaxing it with the learned potential PET-OMat"}, "values": {"band_gap_eV": 0.0, "sizes_of_the_largest_moments_within_atomic_spheres_μB": {"Ni": 0.83}}, "ground_state": {"method": "r²SCAN", "program": "dft", "energy_above_hull_meV_per_atom": 15, "band_gap_eV": 0.0, "band_gap_with_spin_orbit_eV": 0.0, "magnetic_order": "ferromagnetic", "kind_of_order_is_decided_in_this_method": false}, "notes_on_the_results": {"notes": ["Neither spin has a gap at the Fermi level in HSE06.", "HSE06's run for the gap ends with other moments than the ground state's: the net moment per formula unit goes from 0.30 to 3.48 μB and the moment on one Ni goes from 0.13 to 0.83 μB.", "The remaining notes are on the crystal's structure and ground state.", "The magnetic order is undecided, since the lowest states are too close to rank with confidence. DFT often gives a metal weak moments that the real one lacks, so this one's may not be real."]}, "run_times": {"this_property": ["HSE06 single point with band energies (8 atoms, 216 k-points, bands at 5 k-points, spin-polarised): 13 min on 16 vCPUs (AMD EPYC)."]}}